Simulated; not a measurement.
{"formula": "Rb3NaCu2P2", "space_group": "Pm", "property": "relaxed structure and formation energy", "method": {"name": "r²SCAN+rVV10", "program": "dft"}, "notes": ["A learned potential took the relaxation's first steps, and DFT finished it. No distortion of lower symmetry was looked for, except any that an order of spins or orbitals brings, so the crystal may be unstable against one.", "The hull is built from a list of measured and predicted phases of these elements, in the same method. Most of those were relaxed by a learned potential and then loosely by DFT, which in a few left the potential's cell as it was.", "In our tests the cohesive energies of 22 transition metals missed by 0.4 eV per atom on average, and a compound carries its elements' errors in proportion.", "A label such as Rb1 counts that element's sites, in the structure's order.", "The formation energy is relative to bcc Rb, bcc Na, fcc Cu and black P (measured enthalpies usually start from red P or else from white P, which lies higher).", "Our list of phases has no other structure of this formula, so none was compared.", "The gap in r²SCAN+rVV10 is typically 20 to 30% too narrow, by our tests."], "structure": {"cell": {"a": 6.143, "b": 5.591, "c": 6.44, "beta": 105.22}, "sites": [["Rb", "1a", 0, 0, 0], ["Rb", "1a", 0.3583, 0, 0.6818], ["Rb", "1b", 0.0974, 0.5, 0.3683], ["Na", "1b", 0.7094, 0.5, 0.6546], ["Cu", "2c", 0.5647, 0.2406, 0.2073], ["P", "1a", 0.7828, 0, 0.4509], ["P", "1b", 0.3907, 0.5, 0.9592]], "relaxed_in": "r²SCAN+rVV10", "before_relaxation": {"source": "a calculated one from the Open Quantum Materials Database", "space_group": "Pm", "cell": {"a": 6.271, "b": 5.749, "c": 6.272, "beta": 105.65}, "sites": [["Rb", "1a", 0, 0, 0], ["Rb", "1a", 0.3537, 0, 0.6744], ["Rb", "1b", 0.0739, 0.5, 0.3731], ["Na", "1b", 0.6849, 0.5, 0.6664], ["Cu", "2c", 0.553, 0.244, 0.2044], ["P", "1a", 0.7755, 0, 0.4454], ["P", "1b", 0.3618, 0.5, 0.9571]]}}, "values": {"formation_energy_eV_per_atom": -0.377, "energy_above_hull_meV_per_atom": 33, "cohesive_energy_eV_per_atom": 2.75, "band_gap_eV": 1.14, "gap_is_direct": false, "least_direct_gap_eV": 1.25, "density_g_per_cm3": 3.64, "volume_Å3_per_atom": 26.68, "magnetic_order": "none", "dimensions_of_bonding": 3, "is_polar": true, "nearest_neighbours_Å": {"Cu–P": 2.21, "Na–P": 3.11, "Rb–P": 3.3, "Rb–Na": 3.37, "Rb–Rb": 3.38}, "neighbours": {"Rb1": "4 Rb (1 at 3.38, 2 at 3.61 and 1 at 3.94 Å), 4 P (1 at 3.44, 1 at 3.50 and 2 at 3.74 Å), 4 Cu (2 at 3.55 and 2 at 3.63 Å) and 2 Na at 3.72 Å", "Rb2": "4 P (2 at 3.30, 1 at 3.32 and 1 at 3.46 Å), 4 Rb (1 at 3.38, 2 at 3.57 and 1 at 3.94 Å), 4 Cu (2 at 3.55 and 2 at 3.85 Å) and 2 Na at 3.56 Å [RbP₄ tetrahedron, angles 98 to 130°]", "Rb3": "2 Na at 3.37 and 3.73 Å, 4 Cu (2 at 3.48 and 2 at 3.60 Å), 4 P (2 at 3.52, 1 at 3.56 and 1 at 3.76 Å) and 4 Rb (2 at 3.57 and 2 at 3.61 Å) [1 more P at 4.45 Å]", "Na": "3 P (1 at 3.11 and 2 at 3.17 Å), 2 Cu at 3.14 Å and 6 Rb at 3.37 to 3.73 Å", "Cu": "2 P at 2.21 and 2.23 Å (172° apart), 2 Cu at 2.69 and 2.90 Å, 1 Na at 3.14 Å and 5 Rb at 3.48 to 3.63 Å", "P1": "2 Cu at 2.23 Å (74° apart), 2 Na at 3.17 Å and 6 Rb at 3.32 to 3.52 Å", "P2": "2 Cu at 2.21 Å (82° apart), 1 Na at 3.11 Å and 6 Rb at 3.30 to 3.76 Å"}, "lowest_mixture_of_other_formulas": [{"formula": "Rb2CuP", "space_group": "Cmcm", "share_of_atoms": 0.75, "formation_energy_eV_per_atom": -0.396, "structure_is_by_analogy": true}, {"formula": "Na2CuP", "space_group": "Cmcm", "share_of_atoms": 0.25, "formation_energy_eV_per_atom": -0.449, "structure_is_from": "the Materials Project"}], "energy_above_that_mixture_meV_per_atom": 33}, "notes_on_the_results": {"notes": ["Through its 3 P, Na shares corners with 2 Na (Na–P–Na 124°). That count leaves out Rb and Cu.", "No moments survive from a start with parallel spins.", "The band gap is indirect, from the zone-boundary point k = (0.5, 0, −0.5) to Γ. The least direct gap lies at Γ. Here k is in the reciprocal axes of the conventional cell."], "on_the_method": {"known_error": "On compounds with a large volume per atom in our tests, it missed measured formation enthalpies by 0.06 eV per atom and volumes by 1.7% on average. Its competing phases and elements may have used any of our builds. Put on one zero, their energies agreed within 0.13 meV per atom in nine of ten, but about one magnetic run in fifty ended in another state."}}, "run_times": {"relaxation_and_ground_state": ["The learned potential PET-MAD, first guess at the structure, which DFT may not use (8 atoms): 14 s on 4 vCPUs (AMD EPYC).", "r²SCAN+rVV10 single point, 2 runs (8 atoms): 9 s (40 k-points, spin-polarised) and 32 s (180 k-points) on 4 vCPUs.", "r²SCAN+rVV10 relaxation (8 atoms, 40 k-points, 5 steps): 24 s on 4 vCPUs (Intel Xeon).", "r²SCAN+rVV10 single point with band energies (8 atoms, 40 k-points, bands at 111 k-points): 13 s on 16 vCPUs (AMD EPYC).", "r²SCAN+rVV10 single point with band energies (8 atoms, 40 k-points, bands at 20 k-points): 14 s on 4 vCPUs (Intel Xeon).", "Together these used 9.7 vCPU-minutes."]}}